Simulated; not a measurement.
{"formula": "Ba4Sr5Ca2", "space_group": "C2/m", "property": "magnetic moments under pressure", "method": {"name": "r²SCAN, from cells of slightly less and more volume with the shape and atoms relaxed, at 0 K", "program": "dft", "known_error": "In our tests of r²SCAN on three strongly magnetic metals, the net moment's fall with pressure was within 12% of the measured one in two of them, but three times too small in YFe₂, and in 29 crystals whose d ln m/d ln V was 1 or more, another meta-GGA found no magnetic order in half, and typically differed by a factor of two in the rest."}, "caution": "Some of these results are doubtful; see the notes after them.", "values": {"log_moment_slope_with_log_volume": null, "hydrostatic_bulk_modulus_GPa": null}, "structure": {"cell": {"a": 29.381, "b": 4.107, "c": 10.566, "beta": 94.03}, "sites": [["Ba", "4i", 0.226, 0, 0.82], ["Ba", "4i", 0.459, 0, 0.6436], ["Sr", "2a", 0, 0, 0], ["Sr", "4i", 0.3192, 0, 0.5348], ["Sr", "4i", 0.3702, 0, 0.9425], ["Ca", "4i", 0.0892, 0, 0.7073]], "relaxed_in": "r²SCAN", "starting_structure": "a calculated one from the Alexandria database"}, "ground_state": {"method": "r²SCAN", "program": "dft", "energy_above_hull_meV_per_atom": 58, "magnetic_order": "antiferromagnetic"}, "notes_on_the_results": {"notes": ["Under pressure the cell has a strain that costs next to nothing, so no slope is given.", "Its elastic constants didn't settle whether the structure is mechanically stable, and these results are for it with its symmetry kept.", "The remaining notes are on the crystal's structure and ground state.", "DFT often gives a metal weak moments that the real one lacks, so this one's may not be real.", "In its magnetic order, a distortion shifts atoms by up to 0.04 Å, which is averaged out in the structure that is given."]}, "run_times": {"this_property": ["r²SCAN relaxation in a fixed cell, 5 runs (44 atoms, 45 k-points, spin-polarised): from 19 min (3 steps) to 44 min (5 steps) on 16 vCPUs (Intel Xeon), summing to 2.3 h."]}}